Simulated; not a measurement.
{"formula": "Cs2PdPt2S4", "space_group": "Fmmm", "property": "effective masses", "method": {"name": "r²SCAN+rVV10 without spin–orbit coupling or phonons, as the bare bands' conductivity masses, averaged over each edge's carriers at 300 K", "program": "The DFT code and BoltzTraP2 26.3.1"}, "notes": ["A carrier's mass is the harmonic mean over directions.", "The distance to the next band is the least at one k-point, among the states within 0.1 eV of the edge.", "Spin–orbit coupling on its heavy atoms can change the masses markedly.", "Coordinates of k are in the reciprocal axes of the conventional cell.", "The remaining notes are on the crystal's structure and ground state.", "The gap in r²SCAN+rVV10 is typically 20 to 30% too narrow, by our tests."], "caution": "Some of these results are doubtful; see the notes after them.", "structure": {"cell": {"a": 6.45, "b": 10.682, "c": 13.657}, "sites": [["Cs", "8i", 0, 0, 0.3414], ["Pd", "4a", 0, 0, 0], ["Pt", "8e", 0.25, 0.25, 0], ["S", "16m", 0, 0.1716, 0.1095]], "relaxed_in": "r²SCAN+rVV10", "starting_structure": "a calculated one from the Open Quantum Materials Database"}, "values": {"electron_mass_mₑ": 1.5, "electron_masses_by_direction_mₑ": {"along c": 0.93, "along b": 1.9, "along a": 2.7}, "electron_density_of_states_mass_mₑ": 2.2, "effective_density_of_conduction_states_at_300_K_per_cm3": 8e+19, "conduction_bottom_at": "zone-boundary point k = (0, 1, 1)", "distance_to_the_next_conduction_band_eV": 0.78, "hole_mass_mₑ": 1.6, "hole_masses_by_direction_mₑ": {"along c": 1.3, "along a": 1.6, "along b": 2.1}, "hole_density_of_states_mass_mₑ": 1.5, "effective_density_of_valence_states_at_300_K_per_cm3": 4.4e+19, "valence_top_at": "zone-boundary point k = (0, 1, 1)", "distance_to_the_next_valence_band_eV": 0.55}, "ground_state": {"method": "r²SCAN+rVV10", "program": "dft", "energy_above_hull_meV_per_atom": 0, "magnetic_order": "none"}, "notes_on_the_results": {"notes": ["The gap of these bands, 1.15 eV, is well under HSE06's with spin–orbit coupling, 1.94, so their edges may be other states than the real ones, or have other shapes."], "on_the_method": {"known_error": "These bands' gap is far from HSE06's, which our tests don't cover, and a light band's mass can then be off by a factor of two or more."}}, "run_times": {"this_property": ["r²SCAN+rVV10 single point with band energies, 2 runs (9 atoms, 45 k-points): 8 s (bands at 48 k-points) and 8 s (bands at 1 k-point) on 4 vCPUs (AMD EPYC).", "r²SCAN+rVV10 single point with band energies, 4 runs (9 atoms, 45 k-points): from 11 s (bands at 320 k-points) to 21 s (bands at 244 k-points) on 16 vCPUs (Intel Xeon), summing to 67 s.", "BoltzTraP2, band interpolation and Boltzmann transport (9 atoms, 2 bands, 510 irreducible k-points): 5 s on 4 vCPUs (AMD EPYC).", "Together these used 19 vCPU-minutes."]}}